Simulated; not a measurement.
{"subject": "Diffusion of one Ag adatom on Zn(0001)", "series": ["Adatoms on Zn(0001), in which the adatom changes", "Ag adatoms on metals' close-packed faces, in which the substrate's metal changes"], "substrate": "The cell has Zn₆₄ and one adatom, in 10.38 × 10.38 Å at 60°, and is 22.8 Å high. It was cut from the hcp crystal (a = 2.594 Å in r²SCAN+rVV10, and r²SCAN+rVV10's c/a of 1.881), with close-packed rows along x, and its lowest 32 atoms are held. The clean slab was relaxed in each semilocal method, also from one random shake, which found nothing lower by over 0.02 eV. No other reconstruction was tried, whatever the real face does.", "method": {"r²SCAN+rVV10": "Plane-wave PAW in the DFT code, with a cutoff of 450 eV (the middle of a smooth one), 3 × 3 k-points centred on Γ, Gaussian smearing of 0.15 eV extrapolated to zero, and a dipole correction. Sites and saddles were run without spin, unless a test of each found a lower magnetic state. Each site and saddle is converged to 0.03 eV/Å on DFT's own forces, and each saddle's DFT curvature along its path is negative or nearly zero, unless a doubt says otherwise. Forces had an SCF tolerance of 1e-6 eV an atom, which is looser than the default. Each energy had the default, and the program's search for lower electronic states.", "PBEsol": "Converged in the same way at its own lattice constant (+0.1%), with a cutoff of 420 eV. Its points began at r²SCAN+rVV10's, and it had no search of its own for other sites or paths.", "RPBE": "Converged in the same way at its own lattice constant (+3.2%), with a cutoff of 420 eV. r²SCAN+rVV10's points didn't give its barriers, so it had a search of its own, from those paths.", "search": "The learned potential PET-MAD-S v1.6.0, corrected to this case's 12 r²SCAN+rVV10 points, proposed the structures. From 6 unlike places it found 2 sites and traced 1 path between sites, and 4 exchanges with one surface atom, of which DFT followed the lowest if it came within about 0.6 eV of the hops. Every energy here is DFT's, but which sites a saddle joins, and the stability of each point in other directions, rest on that corrected potential. An exchange that DFT didn't follow can still end far below the adatom's lowest site.", "left_out": "The energies have no zero-point or thermal part, and no spin–orbit coupling. The cell is neutral, and the surface has no defects but those named."}, "known_errors": ["Against 87 measured barriers on flat faces, mostly of metals, r²SCAN+rVV10's median error is 26% (0.08 eV), more often too high than too low, which misses our mark of 20%. Between cases that share an adatom or a substrate and differ by over 0.1 eV, it has the right order in 169 of 186 pairs, with a mean error of 47% of the mean difference. The measurements have errors too, and those of different laboratories sometimes differ severalfold. On the 67 that all three have, the median errors are 25% in r²SCAN+rVV10, 26% in PBEsol and 19% in RPBE.", "Against 26 measured adsorption energies of metal atoms, nearly all on metals, r²SCAN+rVV10's median error is 26% (0.53 eV; always guessing the measured median gives 15%), and it binds too strongly in 21. That misses our mark of 10%.", "A harder search from other starts, begun on another potential, was made for 24 random cases of this sort. It changed none of 31 barriers by over 0.03 eV, and 2 more had a value in only one of the searches. Rearranged structures are only met by chance, and it met one over 0.1 eV below the usual search's lowest in 1 of those cases. In one its lowest site was 1.6 eV (20%) higher.", "In 15 random cases on flat metals, two more layers with a finer k-mesh and more vacuum changed barriers by a mean of 0.01 eV (2% of their mean size) and at most 0.03 eV, and adsorption energies by a mean of 0.04 eV (1% or less of their mean size) and at most 0.14 eV. In 1 case the larger cell gave no barrier. In one more the two cells' lowest sites were unlike structures, 2.8 eV apart.", "In 11 random cases on flat metals, a wider cell changed barriers by a mean of 0.01 eV (3% of their mean size) and at most 0.07 eV, and adsorption energies by a mean of 0.04 eV (1% of their mean size) and at most 0.11 eV. In one more the two cells' lowest sites were unlike structures, 1.1 eV apart."], "meanings": "An adsorption energy is from the clean slab and the free atom, and is negative where the atom binds. A barrier for hopping is the highest saddle on the lowest route that was found from the adatom's lowest site to a copy of it, less that site's energy. A structure counts as rearranged, and not as a site, if an atom of the slab has left its place, or if the adatom lies over 2 Å below where it would touch the slab from above (by covalent radii).", "energies_eV": {"barrier for hopping, in the easiest direction": {"r²SCAN+rVV10": 0.048, "PBEsol": 0.055, "RPBE": 0.068}, "adsorption energy": {"r²SCAN+rVV10": -1.738, "PBEsol": -1.796, "RPBE": -1.166}}, "agreement_between_methods": ["The barrier for hopping spans 0.020 eV among these 3 methods, or 35% of their mean size.", "The adsorption energy spans 0.630 eV among these 3 methods, or 40% of their mean size.", "They agree on the sign of each energy that more than one of them gives."], "rates_per_second": {"about": "At 25, 100, 250 and 400 °C, for crossing one copy of that saddle from the site that its barrier counts from, by transition-state theory with no tunnelling or recrossing. Every method takes r²SCAN+rVV10's prefactors, which treat the adatom alone, on a held slab, as a quantum harmonic oscillator. The prefactors haven't been checked against measurements, and an error of 0.1 eV in a barrier changes a rate 49-fold at 25 °C and 5.6-fold at 400 °C.", "hopping, in the easiest direction": {"prefactor": "1.2e12, 1.2e12, 1.2e12, 1.2e12 (from vibrations of 1.6, 1.6 and 3.5 THz at the site, and 2.1 and 3.6 THz across the saddle)", "note": "The barrier is under 3 kT from 25 °C in r²SCAN+rVV10, PBEsol and RPBE. The motion is then no longer by separate hops, and the rate is only a scale.", "r²SCAN+rVV10": "1.8e11, 2.7e11, 4.1e11, 5.2e11", "PBEsol": "1.4e11, 2.2e11, 3.5e11, 4.6e11", "RPBE": "8.5e10, 1.4e11, 2.6e11, 3.7e11", "fastest_over_slowest": "2.2, 1.9, 1.6, 1.4"}}, "routes_in_r²SCAN+rVV10": {"barrier for hopping, in the easiest direction": "Routes of this height span the whole plane. On the corrected potential one of them has 2 moves, of 1.5 and 1.5 Å, and advances by (1.3, -2.2) Å."}, "sites_and_saddles_in_r²SCAN+rVV10": {"lowest site": {"place": "an fcc hollow (above no atom of the second layer)", "nearest_neighbours_A": "3 Zn at 2.60", "height_over_the_clean_slab's_outermost_atom_A": 2.22, "most_displaced_atom_of_the_slab": "Zn, by 0.16 Å", "adatom's_Bader_charge_e": -0.17, "adatom's_Hirshfeld_moment_muB": 0.0, "change_in_the_work_function_eV": -0.09, "atoms_around_the_adatom_A": "Ag 0.00 0.00 0.00; Zn 0.00 -1.55 -2.09; Zn 1.34 0.77 -2.09; Zn -1.34 0.77 -2.09; Zn 0.00 3.01 -2.20; Zn 2.61 -1.51 -2.20; Zn -2.61 -1.51 -2.20"}, "saddle of the hop": {"energy_over_the_lowest_site_eV": 0.048, "place": "a bridge", "nearest_neighbours_A": "2 Zn at 2.54, 1 Zn at 2.87, 1 Zn at 2.93", "height_over_the_clean_slab's_outermost_atom_A": 2.07, "most_displaced_atom_of_the_slab": "Zn, by 0.23 Å", "adatom's_Bader_charge_e": -0.16, "adatom's_Hirshfeld_moment_muB": 0.0, "change_in_the_work_function_eV": -0.13, "adatom's_rough_share_of_the_motion_along_the_path": 0.93, "atoms_around_the_adatom_A": "Ag 0.00 0.00 0.00; Zn -1.39 0.02 -2.13; Zn 1.39 0.02 -2.13; Zn 0.00 -2.20 -1.84; Zn 0.00 2.26 -1.87; Zn -2.61 -2.24 -2.06; Zn 2.61 -2.24 -2.06; Zn -2.61 2.29 -2.05; Zn 2.61 2.28 -2.05"}, "other site 1": {"energy_over_the_lowest_site_eV": 0.005, "place": "an hcp hollow (above an atom of the second layer)", "nearest_neighbours_A": "3 Zn at 2.60", "height_over_the_clean_slab's_outermost_atom_A": 2.2, "most_displaced_atom_of_the_slab": "Zn, by 0.26 Å", "adatom's_Bader_charge_e": -0.18, "adatom's_Hirshfeld_moment_muB": 0.0, "change_in_the_work_function_eV": -0.08, "atoms_around_the_adatom_A": "Ag 0.00 0.00 0.00; Zn -1.35 -0.78 -2.08; Zn 1.35 -0.78 -2.08; Zn 0.00 1.56 -2.08; Zn -2.60 1.50 -2.17; Zn 0.00 -3.00 -2.17; Zn 2.60 1.50 -2.17"}}, "in_the_other_searches": {"RPBE": {"lowest site": {"place": "an hcp hollow (above an atom of the second layer)", "nearest_neighbours_A": "3 Zn at 2.72", "size_of_the_adatom's_moment_muB": 0.0}, "saddle of the easiest hop": {"place": "a bridge", "nearest_neighbours_A": "2 Zn at 2.65", "size_of_the_adatom's_moment_muB": 0.0}}}, "clean_surface": {"work_function_eV": {"r²SCAN+rVV10": 3.97, "PBEsol": 3.94, "RPBE": 3.68}, "top_layer's_d_band_centre_from_the_Fermi_level_eV": {"r²SCAN+rVV10": {"Zn": -7.55}}}, "free_atom": {"moment_muB": {"r²SCAN+rVV10": 1.0, "PBEsol": 1.0, "RPBE": 1.0}}, "run_times": ["r²SCAN+rVV10 relaxation of a bulk metal in the DFT code (2 atoms): 10 s on 8 vCPUs (AMD EPYC).", "r²SCAN+rVV10 relaxation of a clean slab (64 atoms): 138 s on 16 vCPUs (AMD EPYC).", "search for sites and paths on the learned potential PET-MAD-S v1.6.0 (65 atoms): 336 s on 8 vCPUs (AMD EPYC).", "r²SCAN+rVV10 single points that steer the search in the DFT code, 2 runs (65 atoms): 12 to 13 s each on one H100.", "search for sites and paths on the learned potential PET-MAD-S v1.6.0, corrected to the DFT points so far, 4 runs (65 atoms): 128 to 435 s each on 8 vCPUs (AMD EPYC).", "r²SCAN+rVV10 points that settle a minimum, and its search for lower states, in the DFT code, 2 runs (65 atoms): 37 to 43 s each on one H100.", "r²SCAN+rVV10 points that settle a saddle, and its search for lower states, in the DFT code (65 atoms): 32 s on one H100.", "r²SCAN+rVV10 single point of a clean slab, with the search for lower states, in the DFT code (64 atoms): 156 s on 16 vCPUs (AMD EPYC).", "r²SCAN+rVV10 states of a free atom in the DFT code (1 atoms): 28 s on 8 vCPUs (AMD EPYC).", "r²SCAN+rVV10 single points for the adatom's vibrations in the DFT code, 2 runs (65 atoms): 22 to 38 s each on one H100.", "PBEsol relaxation of a bulk metal in the DFT code (2 atoms): 8 s on 8 vCPUs (AMD EPYC).", "PBEsol relaxation of a clean slab, 2 runs (64 atoms): 14 to 156 s each on 16 vCPUs (AMD EPYC).", "PBEsol single point of a clean slab, with the search for lower states, in the DFT code (64 atoms): 84 s on 16 vCPUs (AMD EPYC).", "PBEsol states of a free atom in the DFT code (1 atoms): 9 s on 8 vCPUs (AMD EPYC).", "PBEsol points that settle a minimum, and its search for lower states, in the DFT code, 2 runs (65 atoms): 23 to 25 s each on one H100.", "PBEsol points that settle a saddle, and its search for lower states, in the DFT code (65 atoms): 50 s on one H100.", "RPBE relaxation of a bulk metal in the DFT code (2 atoms): 8 s on 8 vCPUs (AMD EPYC).", "RPBE relaxation of a clean slab, 2 runs (64 atoms): 20 to 102 s each on 16 vCPUs (AMD EPYC, Intel Xeon).", "RPBE single point of a clean slab, with the search for lower states, in the DFT code (64 atoms): 134 s on 16 vCPUs (Intel Xeon).", "RPBE states of a free atom in the DFT code (1 atoms): 10 s on 8 vCPUs (AMD EPYC).", "RPBE points that settle a minimum, and its search for lower states, in the DFT code, 2 runs (65 atoms): 32 to 40 s each on one H100.", "RPBE points that settle a saddle, and its search for lower states, in the DFT code (65 atoms): 38 s on one H100.", "RPBE single points that steer the search in the DFT code (65 atoms): 12 s on one H100."]}